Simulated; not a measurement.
{"series": "Cu in place of Al at the dislocations of AlP", "what_changes": "the dislocation", "about": "These values are gathered from the members' own records, and the series may have further members that aren't given here. A pair of members is compared in the methods that have both. The methods disagree on it if two put it in opposite orders, each by more than any stated margin, and it's otherwise too close to tell if one is within that margin. Signs are counted likewise. A percentage is null where the mean size is within the margin. Agreement between methods doesn't show that they're right.", "quantities": [{"quantity": "the binding energy at the best place found, with the Fermi level at mid-gap unless a note says otherwise, in eV (positive for attraction)", "methods_and_checks": ["Plane-wave PAW DFT, on periodic arrays of dislocations 1 to 4 nm apart. r²SCAN relaxed the structures, and the other methods are single points. This kind of calculation missed its small check against measurements. In Si, r²SCAN binds neutral O 44% and neutral B 90% more strongly than measured, and neutral Au 53% more weakly, though measurements average over sites. A weaker check of sites, mostly against images of nitride alloys, passed with 9 of 10: in eight cases in GaN, AlN and diamond (four from one experiment) r²SCAN puts the solute on the observed side of the core, as its size alone would, and in GaN it picks the dislocation that gathers more Al, but not the one that gathers more Mg. Binding energies in other hosts, and the charge levels, are unchecked."], "members": [{"member": "30° Shockley partial (Al core)", "note": "Its charge is 0 at the core and −1 in the perfect crystal. Its Fermi level is 55% of the way up the gap. In HSE06 the clean cell would itself take up charge at that Fermi level, so the neutral line isn't the true reference there.", "r²SCAN": 1.87, "HSE06": 2.07, "dielectric-dependent r²SCAN hybrid": 2.02}, {"member": "30° Shockley partial (P core)", "note": "Its charge is −1 at the core and −1 in the perfect crystal. In r²SCAN the clean cell would itself take up charge at that Fermi level, so the neutral line isn't the true reference there. Its record lists other doubts.", "r²SCAN": 0.95, "HSE06": 1.01, "dielectric-dependent r²SCAN hybrid": 1.0}], "agreement": {"margin": 0.03, "all methods": {"on_each_member's_sign": {"agree": 2, "disagree": 0}, "on_each_pair's_order": {"agree": 1, "disagree": 0}}, "HSE06 against r²SCAN": {"on_each_member's_sign": {"agree": 2, "disagree": 0}, "on_each_pair's_order": {"agree": 1, "disagree": 0}, "mean_difference": 0.13, "mean_absolute_difference_as_percent_of_the_mean_size": 9.2, "mean_absolute_difference_in_changes_between_members_as_percent_of_their_mean_size": 15.2}, "dielectric-dependent r²SCAN hybrid against r²SCAN": {"on_each_member's_sign": {"agree": 2, "disagree": 0}, "on_each_pair's_order": {"agree": 1, "disagree": 0}, "mean_difference": 0.1, "mean_absolute_difference_as_percent_of_the_mean_size": 7.1, "mean_absolute_difference_in_changes_between_members_as_percent_of_their_mean_size": 10.9}}}]}